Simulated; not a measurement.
{"formula": "Na2Ba2UO2S4", "space_group": "P-1", "property": "point defect", "of": {"defect": "F on S's site", "site": ["S", "2i", 0.319, 0.6576, 0.8196]}, "method": {"name": "HSE06 supercell at one k-point, with the atoms held where r²SCAN left them after a search in PBEsol, and corrected for its size", "program": "VASP 6.6.1, with our DFT code for the band gap and the permittivities, and pydefect 0.10.1 for the correction"}, "notes": ["Charges from +1 to −1 were calculated, in a supercell of 55 atoms whose images lie 10.6 Å apart. There, at one mean-value k-point, away from Γ, VASP relaxed eleven defect structures with PBEsol, and then, with r²SCAN, the best at each charge that the defect held. A relaxation stops, often at its first step in the second functional, once it is predicted to gain under 4 meV more in the first or 8 meV in the second, and that gain is counted. One that runs out of steps may have up to 50 meV left. The size correction (after Kumagai and Oba) uses a static permittivity of 10.6 to 15.3 by axis. Of two sites it is on the one that is lowest at a charge of +1, by 0.09 eV in PBEsol. Its other charges were started only there, and on another site its levels may differ.", "Only the nearest neighbours are listed, so longer bonds may be left out.", "The remaining notes are on the crystal's structure and ground state.", "The gap in r²SCAN is typically 20 to 30% too narrow, by our tests."], "caution": "Some of these results are doubtful; see the notes after them.", "values": {"host_band_gap_eV": 2.56, "stable_charges": [1, 0], "transition_levels": [{"charges": "+1/0", "above_valence_band_eV": 1.2, "below_conduction_band_eV": 1.36}]}, "structure": {"cell": {"a": 6.394, "b": 6.744, "c": 6.793, "alpha": 81.21, "beta": 67.13, "gamma": 72.77}, "sites": [["Na", "2i", 0.1291, 0.4063, 0.2104], ["Ba", "2i", 0.4187, 0.8095, 0.3247], ["U", "1a", 0, 0, 0], ["O", "2i", 0.2353, 0.0845, 0.0445], ["S", "2i", 0.1016, 0.1988, 0.6177], ["S", "2i", 0.319, 0.6576, 0.8196]], "relaxed_in": "r²SCAN", "starting_structure": "a measured one from the Crystallography Open Database"}, "ground_state": {"method": "r²SCAN", "program": "our DFT code", "energy_above_hull_meV_per_atom": 0, "magnetic_order": "none"}, "notes_on_the_results": {"notes": ["VASP then ran HSE06 on two of the defect's structures and on the perfect cell, with the atoms held. Those are the states that were stable in r²SCAN or might become so, and the hybrid hasn't tested any other charge. The valence-band top is the perfect cell's highest level, moved by r²SCAN's step from its k-point to the true top, and the gap of 2.6 eV is HSE06's by our DFT code. These values leave out spin–orbit coupling, which narrows the ground state's gap by 0.07 eV.", "As the Fermi level rises through the gap, the defect's charge goes from +1 to 0. (+1/0) lies 1.20 eV above the valence-band top and 1.36 eV below the conduction-band bottom. No negative state was found to be stable in the gap.", "Counting from the valence-band top, the study from r²SCAN's energies, in the same gap, has (+1/0) at 1.31 eV.", "At a charge of +1, it has 1 U at 2.24 Å, 1 Na at 3.08 Å and 1 Ba at 3.13 Å, where S had 1 U at 2.67 Å, 2 Na at 2.96 to 3.11 Å and 2 Ba at 3.20 to 3.23 Å (of which 1 Na is now 3.21 Å away and 1 Ba is now 3.55 Å away), and lies 0.5 Å off the site. At a charge of 0, with one unpaired electron and 90% of the atoms' spin on one U, it has 1 U at 2.33 Å, 1 Na at 2.93 Å and 2 Ba at 2.96 to 3.37 Å, where S had 1 U at 2.67 Å, 2 Na at 2.96 to 3.11 Å and 2 Ba at 3.20 to 3.23 Å (of which 1 Na is now 3.30 Å away), and lies 0.5 Å off the site.", "Much of the conduction-band bottom lies on U, whose 5f levels r²SCAN misplaces, so the defect's levels are less sure than usual. At a charge of −1 the extra electrons spread widely from each of the search's usual starting structures that settled in PBEsol, whose conduction band lies too low. A DX centre isn't ruled out.", "HSE06 often makes so wide a gap too narrow, by a few tenths of an eV or, in the widest, by over 2 eV, so levels may lie further from one edge or both than is given, and one just inside the true gap may be missed."], "on_the_method": {"known_error": "Twenty donors' levels were 0.13 eV from measured ones on average, but the eight deeper than 0.1 eV were 0.3 off and the worst 1.2."}}, "run_times": {"this_property": ["Our DFT code, r²SCAN single point (11 atoms, 36 k-points): 7 s on 4 vCPUs (AMD EPYC).", "Our DFT code, HSE06 single point with band energies (11 atoms, 75 k-points, bands at 4 k-points): 3.0 min on 32 vCPUs (AMD EPYC).", "Our DFT code, r²SCAN single point with band energies (11 atoms, 80 k-points, bands at 4 k-points): 20 s on 4 vCPUs (AMD EPYC).", "Our DFT code, r²SCAN DFPT Γ-point phonons, permittivity and Born charges with their ground state (11 atoms, 120 k-points, 288-point k-mesh for the field's response in a reduced basis, 8×8×8 k-mesh for the sum of the electric susceptibility): 7.3 min on 16 vCPUs (AMD EPYC).", "pydefect, finite-size charge corrections, 11 runs: 2 to 4 s each on 4 vCPUs, summing to 25 s.", "Its runs, timed or not, include those on the perfect crystal, and the semilocal search for the defect's structures."]}}